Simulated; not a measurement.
{"formula": "HfTiSi2O8", "space_group": "I-4m2", "property": "band gap under pressure", "method": {"name": "r²SCAN, from cells of slightly less and more volume with the shape and atoms relaxed, at 0 K", "program": "dft", "known_error": "In our tests of r²SCAN on nine mostly stiff crystals without moments, the gap's dE/d ln V was on average 1.0 eV from the measured one and its dE/dP 7 meV per GPa, though a soft crystal's error per GPa can be many times that."}, "notes": ["The slopes leave out spin–orbit coupling, which can change them.", "The remaining notes are on the crystal's structure and ground state.", "The gap in r²SCAN is typically 20 to 30% too narrow, by our tests."], "structure": {"cell": {"a": 6.449, "c": 5.921}, "sites": [["Hf", "2a", 0, 0, 0], ["Ti", "2c", 0, 0.5, 0.25], ["Si", "2b", 0, 0, 0.5], ["Si", "2d", 0, 0.5, 0.75], ["O", "8i", 0.1911, 0, 0.6799], ["O", "8i", 0.3166, 0, 0.0649]], "relaxed_in": "r²SCAN", "starting_structure": "a calculated one from the Alexandria database"}, "values": {"gap_slope_with_pressure_meV_per_GPa": 23.2, "gap_slope_with_log_volume_eV": -5.44, "least_direct_gap_slope_with_log_volume_eV": -5.9, "hydrostatic_bulk_modulus_GPa": 234}, "ground_state": {"method": "r²SCAN", "program": "dft", "energy_above_hull_meV_per_atom": 79, "band_gap_eV": 2.96, "band_gap_with_spin_orbit_eV": 2.96, "magnetic_order": "none"}, "notes_on_the_results": {"notes": ["With 2% less and more volume (steps of 0.02 in ln V), and the shape and atoms relaxed, the pressure changes by +4.92 and −4.45 GPa, which is a bulk modulus of 234 GPa. Each 1% of volume changes a by 0.39% and c by 0.22%.", "The r²SCAN gap changes by +110 meV when squeezed and by −108 meV when stretched, so dE/d ln V is −5.44 eV and dE/dP is 23.2 meV per GPa.", "The least direct gap changes by +119 meV when squeezed and by −117 meV when stretched, so its dE/d ln V is −5.90 eV and its dE/dP is 25.2 meV per GPa."]}, "run_times": {"this_property": ["r²SCAN relaxation in a fixed cell, 5 runs (12 atoms, 7×7×7 k-mesh): from 8 s (1 step) to 12 s (4 steps) on 16 vCPUs (AMD EPYC), summing to 50 s.", "r²SCAN single point with band energies, 3 runs (12 atoms, 72 k-points, bands at 37 k-points): 6 to 7 s each on 4 vCPUs (AMD EPYC), summing to 19 s.", "Together these used 15 vCPU-minutes."]}}